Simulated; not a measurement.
{"material": "amorphous Zn₁O₀.₇₃N₀.₁₈ on monolayer WS₂", "family": "amorphous insulators on monolayer channels", "design": {"channel": "WS2", "host": "Zn", "guest": null, "share": 0.3, "nitrogen": 0.2}, "what": "one periodic stack of amorphous Zn₁O₀.₇₃N₀.₁₈ and monolayer WS₂, with two interfaces", "formula": "W12Zn84H8N16O64S24", "method": "A stack is periodic, with one perfect trigonal prismatic sheet of 12 formula units between the two faces of a film of the insulator. The film was melted and quenched alone by the learned potential PET-MAD, with every mass set to 25 u, and four hydrogens on each face, which extra anions balance (two H₂O in an oxide). Restraints kept it within 21 Å, the anions apart, and each hydrogen on an anion near its face. That potential, with D3's dispersion, laid the sheet on the film and set the stack's height. Then r²SCAN+rVV10 relaxed its atoms for up to about eight steps at Γ, and r²SCAN at one other k-point lined up the sheet and the film's middle by the potentials at their atoms. The insulator's edges are medians over 5 cells of the glass alone, which PET-MAD quenched and r²SCAN relaxed. They are from PBE0 with 1/ε∞ of exact exchange, in one snapshot of PET-MAD's zero-point and 300 K vibrations. The sheet is cut from the 2H crystal, as r²SCAN+rVV10 relaxes that. Its edges are the free sheet's in HSE06, each moved as spin–orbit coupling moves r²SCAN's. The code is our DFT code, but for the crystal, the spin–orbit shifts and the glass's ε∞, which are VASP's.", "check_against_measurements": {"summary": "This method failed its check, against 20 barriers for holes by photoemission on MoS₂ and WS₂ of one or more layers. A change of insulator was 1.31 eV off (root mean square), where 0.5 was allowed and predicting no change gives 1.28. The values were 1.0 eV off, and the worst, one each of TiO₂ and ZnO, 2.5 eV. Three changes of channel on silica were 0.95 eV off, against 0.57. Six conduction edges by internal photoemission were from 0.4 eV too low to 1.4 eV too high. These figures are from before hydrogen was tethered to the anions in the melt. The channel's gap, which the barrier for electrons subtracts, is unchecked, as are the density, the permittivity and the bonds.", "properties": {}}, "caveats": ["The barriers rest on the dipoles of the film's faces, which the potential and the assumed amount of hydrogen set, and the standard errors leave that out. The potential feels no long-range field, and nothing keeps a film unpolarised. So a stack's barriers are for the film's middle, between faces whose own can differ by 2 eV. An insulator that is grown on a sheet may meet it quite differently, and its screening of the sheet's gap isn't included.", "A stack has a gap if r²SCAN gives it over 0.3 eV at its one k-point. The others are averaged in, and the mean is unsound if they are the majority.", "By our own rule, a cell is partly crystallised if its cations' strongest Bragg peak is over half a perfect crystal's. Glassy ones have 0.15 to 0.4 of it, and some lie between.", "The hybrid's gaps of these glasses can miss those of real films by about 2 eV either way. Silica's is 9.9 eV against a measured 8.9 (Afanas'ev and Stesmans, 2000).", "The quick quench leaves defects in some films, such as molecules of water, or silicon with under four anions."], "this_stack": {"electron_barrier_ev": 0.277, "hole_barrier_ev": -0.21, "r2scan_gap_at_one_k_point_ev": 1.044}, "mean_of_all_stacks": {"electron_barrier_ev": 0.245, "hole_barrier_ev": -0.177, "percent_with_a_gap": 100.0}, "partly_crystallised": false, "strongest_bragg_peak_of_the_cations": 0.206, "closest_pair_across_without_hydrogen": {"atoms": "S–Zn", "angstrom": 2.56}, "hydrogens_on_no_anion": 0, "oxygens_with_two_or_more_hydrogens": 0, "quench_ps": 16.5, "structure_from_learned_potential": {"lattice_angstrom": [[10.97, 0.0, 0.0], [-5.485, 9.5, 0.0], [0.0, 0.0, 26.736]], "sites_fractional": [["W", 0.2449, 0.71, 0.0465], ["S", 0.9139, 0.3765, 0.9893], ["S", 0.912, 0.3769, 0.1054], ["W", 0.4115, 0.042, 0.0471], ["S", 0.0775, 0.7101, 0.9885], ["S", 0.0782, 0.7087, 0.1054], ["W", 0.2439, 0.2104, 0.0467], ["S", 0.9104, 0.8758, 0.9887], ["S", 0.9098, 0.8753, 0.1059], ["W", 0.4123, 0.5436, 0.0462], ["S", 0.0779, 0.209, 0.9887], ["S", 0.0777, 0.2101, 0.1055], ["W", 0.5776, 0.8764, 0.0467], ["S", 0.2448, 0.5426, 0.988], ["S", 0.2468, 0.5438, 0.1042], ["W", 0.5785, 0.3781, 0.046], ["S", 0.2433, 0.0411, 0.9895], ["S", 0.2435, 0.043, 0.1044], ["W", 0.7438, 0.7087, 0.0471], ["S", 0.4109, 0.3766, 0.988], ["S", 0.411, 0.3769, 0.1043], ["W", 0.9105, 0.0426, 0.0472], ["S", 0.5788, 0.7101, 0.9881], ["S", 0.577, 0.7097, 0.1053], ["W", 0.7455, 0.2098, 0.0466], ["S", 0.4114, 0.8764, 0.9881], ["S", 0.4107, 0.8759, 0.1054], ["W", 0.911, 0.5432, 0.0469], ["S", 0.577, 0.2091, 0.9882], ["S", 0.5793, 0.2124, 0.1039], ["W", 0.0755, 0.8741, 0.0474], ["S", 0.7451, 0.5437, 0.9878], ["S", 0.744, 0.5426, 0.1055], ["W", 0.0791, 0.3762, 0.0472], ["S", 0.7445, 0.0426, 0.9881], ["S", 0.7434, 0.0434, 0.1054], ["N", 0.31, 0.1647, 0.7281], ["Zn", 0.5372, 0.6366, 0.8631], ["O", 0.6848, 0.9618, 0.6974], ["Zn", 0.6792, 0.2593, 0.6171], ["O", 0.931, 0.1976, 0.6883], ["O", 0.5148, 0.8178, 0.3554], ["Zn", 0.1868, 0.1817, 0.7733], ["Zn", 0.2502, 0.0612, 0.1999], ["Zn", 0.0397, 0.7558, 0.5215], ["O", 0.2238, 0.1608, 0.6162], ["Zn", 0.5921, 0.867, 0.8105], ["Zn", 0.8491, 0.847, 0.4212], ["Zn", 0.909, 0.2925, 0.5329], ["Zn", 0.7474, 0.7765, 0.6145], ["Zn", 0.7421, 0.2958, 0.2915], ["O", 0.9914, 0.6191, 0.2842], ["Zn", 0.957, 0.4558, 0.2359], ["Zn", 0.8835, 0.9982, 0.7159], ["N", 0.4975, 0.6905, 0.7661], ["Zn", 0.7661, 0.0731, 0.4467], ["Zn", 0.7098, 0.2529, 0.8254], ["Zn", 0.8858, 0.8582, 0.3244], ["Zn", 0.5679, 0.1483, 0.4862], ["O", 0.381, 0.051, 0.528], ["Zn", 0.9005, 0.7507, 0.6915], ["O", 0.9587, 0.1663, 0.5654], ["Zn", 0.909, 0.8496, 0.8066], ["O", 0.6437, 0.4691, 0.719], ["Zn", 0.1906, 0.6214, 0.4402], ["Zn", 0.4725, 0.9586, 0.2392], ["O", 0.7609, 0.4002, 0.2205], ["Zn", 0.9542, 0.191, 0.3243], ["Zn", 0.4154, 0.0213, 0.807], ["Zn", 0.4535, 0.3388, 0.8388], ["O", 0.7297, 0.8509, 0.5495], ["Zn", 0.5188, 0.7966, 0.4269], ["Zn", 0.4052, 0.2412, 0.4344], ["O", 0.5281, 0.5573, 0.5244], ["O", 0.0919, 0.461, 0.497], ["Zn", 0.3027, 0.7296, 0.8764], ["Zn", 0.9095, 0.8142, 0.2302], ["Zn", 0.8836, 0.097, 0.8294], ["N", 0.3781, 0.5281, 0.2954], ["N", 0.8509, 0.6231, 0.5003], ["O", 0.9682, 0.4999, 0.6734], ["O", 0.3217, 0.2289, 0.8905], ["O", 0.7715, 0.8833, 0.8465], ["O", 0.5253, 0.2225, 0.8052], ["O", 0.8304, 0.3866, 0.5738], ["O", 0.1888, 0.448, 0.6049], ["O", 0.1797, 0.7864, 0.4631], ["Zn", 0.2964, 0.8146, 0.6125], ["Zn", 0.0749, 0.1345, 0.4075], ["O", 0.8617, 0.3702, 0.7751], ["O", 0.7076, 0.0765, 0.8017], ["Zn", 0.3858, 0.133, 0.5955], ["Zn", 0.6078, 0.4983, 0.6477], ["O", 0.2126, 0.0776, 0.4332], ["Zn", 0.6082, 0.9409, 0.548], ["N", 0.9374, 0.7665, 0.3835], ["O", 0.9097, 0.0204, 0.4565], ["O", 0.2184, 0.2143, 0.2167], ["O", 0.6608, 0.7425, 0.4426], ["N", 0.3012, 0.9069, 0.8596], ["Zn", 0.5159, 0.371, 0.3491], ["O", 0.9922, 0.2276, 0.8791], ["Zn", 0.8644, 0.6073, 0.3367], ["O", 0.2715, 0.3548, 0.8116], ["O", 0.4237, 0.4127, 0.401], ["N", 0.1075, 0.5772, 0.8752], ["Zn", 0.6308, 0.6, 0.7683], ["Zn", 0.3766, 0.7663, 0.7428], ["Zn", 0.5476, 0.0132, 0.6748], ["Zn", 0.1125, 0.7974, 0.8409], ["Zn", 0.1815, 0.5717, 0.555], ["Zn", 0.7104, 0.535, 0.2512], ["Zn", 0.3546, 0.3635, 0.2606], ["N", 0.5489, 0.6419, 0.6388], ["Zn", 0.4293, 0.0904, 0.3329], ["O", 0.2427, 0.4125, 0.7017], ["Zn", 0.8385, 0.0881, 0.6277], ["Zn", 0.163, 0.273, 0.5761], ["Zn", 0.487, 0.6616, 0.5705], ["Zn", 0.3512, 0.8681, 0.5022], ["Zn", 0.8933, 0.6163, 0.4327], ["Zn", 0.7266, 0.6952, 0.5087], ["O", 0.691, 0.4391, 0.3177], ["O", 0.0945, 0.8875, 0.2203], ["O", 0.6568, 0.2289, 0.6922], ["Zn", 0.7741, 0.5315, 0.8556], ["N", 0.004, 0.0518, 0.3379], ["Zn", 0.1481, 0.8839, 0.4012], ["Zn", 0.931, 0.566, 0.6082], ["Zn", 0.9234, 0.9982, 0.5283], ["O", 0.0533, 0.9453, 0.8715], ["O", 0.1366, 0.5249, 0.204], ["Zn", 0.7257, 0.2767, 0.3974], ["Zn", 0.0794, 0.9586, 0.6201], ["O", 0.2714, 0.2834, 0.516], ["O", 0.1152, 0.6972, 0.5777], ["Zn", 0.2762, 0.4625, 0.3608], ["Zn", 0.1735, 0.2598, 0.8753], ["O", 0.5581, 0.9559, 0.4762], ["O", 0.3116, 0.7153, 0.6702], ["Zn", 0.2674, 0.0394, 0.8939], ["N", 0.7556, 0.7264, 0.2729], ["Zn", 0.6463, 0.9982, 0.3282], ["Zn", 0.5789, 0.2625, 0.201], ["Zn", 0.7792, 0.1731, 0.7344], ["N", 0.7871, 0.3759, 0.8826], ["O", 0.4302, 0.0793, 0.2009], ["Zn", 0.966, 0.3816, 0.893], ["O", 0.8131, 0.6397, 0.6313], ["Zn", 0.7615, 0.4215, 0.5078], ["O", 0.4155, 0.9546, 0.7409], ["Zn", 0.1504, 0.8061, 0.2756], ["Zn", 0.5007, 0.553, 0.4506], ["O", 0.6628, 0.0725, 0.6015], ["Zn", 0.2654, 0.2595, 0.6789], ["O", 0.8989, 0.4678, 0.3943], ["Zn", 0.304, 0.5096, 0.7685], ["Zn", 0.9697, 0.351, 0.4323], ["O", 0.9339, 0.6799, 0.8154], ["O", 0.3622, 0.6203, 0.4556], ["Zn", 0.2247, 0.3925, 0.4685], ["O", 0.7982, 0.7817, 0.7416], ["Zn", 0.4727, 0.3684, 0.5419], ["Zn", 0.1275, 0.6692, 0.6995], ["N", 0.7849, 0.2545, 0.4732], ["O", 0.6125, 0.8907, 0.2574], ["N", 0.9332, 0.3305, 0.2928], ["Zn", 0.5956, 0.7588, 0.7008], ["Zn", 0.2202, 0.0766, 0.506], ["O", 0.3172, 0.7831, 0.2613], ["O", 0.9053, 0.9409, 0.6465], ["O", 0.0979, 0.8308, 0.6788], ["O", 0.1831, 0.6137, 0.7627], ["O", 0.2044, 0.6142, 0.3678], ["Zn", 0.8026, 0.4331, 0.7166], ["Zn", 0.3302, 0.7972, 0.3386], ["N", 0.121, 0.3297, 0.4048], ["N", 0.6067, 0.5304, 0.8374], ["Zn", 0.1813, 0.0734, 0.3196], ["Zn", 0.0218, 0.5311, 0.8057], ["Zn", 0.5131, 0.2637, 0.7329], ["O", 0.0607, 0.9379, 0.5457], ["Zn", 0.0329, 0.4926, 0.3346], ["N", 0.2443, 0.9251, 0.3365], ["O", 0.5568, 0.3211, 0.4871], ["O", 0.3955, 0.7709, 0.5571], ["Zn", 0.5623, 0.7016, 0.2916], ["Zn", 0.3478, 0.5632, 0.6535], ["Zn", 0.0636, 0.3868, 0.6704], ["O", 0.3662, 0.2282, 0.306], ["O", 0.5248, 0.4168, 0.2149], ["Zn", 0.275, 0.9874, 0.7041], ["O", 0.9893, 0.0515, 0.7791], ["O", 0.3819, 0.9984, 0.6408], ["O", 0.5813, 0.1088, 0.2909], ["O", 0.4876, 0.7682, 0.8741], ["O", 0.5297, 0.2056, 0.3909], ["O", 0.7751, 0.1266, 0.3759], ["Zn", 0.2798, 0.5922, 0.2552], ["O", 0.5401, 0.3291, 0.6051], ["H", 0.1568, 0.2295, 0.1954], ["H", 0.5136, 0.4549, 0.1838], ["H", 0.1573, 0.6046, 0.1831], ["H", 0.693, 0.9165, 0.2364], ["H", 0.7199, 0.3349, 0.9119], ["H", 0.0583, 0.6144, 0.8979], ["H", 0.7639, 0.8759, 0.8823], ["H", 0.9935, 0.9142, 0.9008]]}, "structure_after_r2scan": {"lattice_angstrom": [[10.97, 0.0, 0.0], [-5.485, 9.5, 0.0], [0.0, 0.0, 26.736]], "sites_fractional": [["W", 0.2698, 0.7101, 0.0465], ["S", 0.9375, 0.3771, 0.9888], ["S", 0.9365, 0.3766, 0.1054], ["W", 0.435, 0.0424, 0.0469], ["S", 0.1025, 0.7107, 0.9881], ["S", 0.1026, 0.7103, 0.1054], ["W", 0.269, 0.2103, 0.0462], ["S", 0.9352, 0.8767, 0.988], ["S", 0.9346, 0.8769, 0.1055], ["W", 0.4369, 0.5442, 0.0457], ["S", 0.1032, 0.2102, 0.9878], ["S", 0.102, 0.2097, 0.1049], ["W", 0.6021, 0.877, 0.0464], ["S", 0.2699, 0.5439, 0.9871], ["S", 0.2717, 0.5435, 0.1048], ["W", 0.6033, 0.3779, 0.046], ["S", 0.268, 0.0419, 0.9885], ["S", 0.2682, 0.0434, 0.1051], ["W", 0.7687, 0.7099, 0.0465], ["S", 0.4364, 0.3771, 0.9872], ["S", 0.4357, 0.377, 0.1041], ["W", 0.9352, 0.0438, 0.0463], ["S", 0.6036, 0.7113, 0.9872], ["S", 0.6022, 0.7101, 0.1052], ["W", 0.7697, 0.2099, 0.0463], ["S", 0.4356, 0.8768, 0.9876], ["S", 0.4358, 0.8767, 0.1057], ["W", 0.9358, 0.5437, 0.0467], ["S", 0.6012, 0.2087, 0.988], ["S", 0.6034, 0.2109, 0.1045], ["W", 0.1015, 0.8764, 0.0469], ["S", 0.77, 0.5445, 0.9875], ["S", 0.769, 0.544, 0.1054], ["W", 0.104, 0.3773, 0.0466], ["S", 0.7687, 0.0432, 0.9873], ["S", 0.7689, 0.0434, 0.1053], ["N", 0.2982, 0.1583, 0.7296], ["Zn", 0.5234, 0.6274, 0.8601], ["O", 0.6716, 0.9545, 0.6989], ["Zn", 0.6719, 0.2554, 0.6172], ["O", 0.9183, 0.1941, 0.6877], ["O", 0.5192, 0.8257, 0.3548], ["Zn", 0.1721, 0.1731, 0.774], ["Zn", 0.2711, 0.0962, 0.2181], ["Zn", 0.0341, 0.7559, 0.5218], ["O", 0.2146, 0.1583, 0.6172], ["Zn", 0.5828, 0.8609, 0.8111], ["Zn", 0.8469, 0.8464, 0.4234], ["Zn", 0.9045, 0.2931, 0.5322], ["Zn", 0.7374, 0.7718, 0.6147], ["Zn", 0.7499, 0.306, 0.2935], ["O", 0.9916, 0.6282, 0.2834], ["Zn", 0.9628, 0.4672, 0.2349], ["Zn", 0.8724, 0.9956, 0.7149], ["N", 0.4863, 0.6829, 0.768], ["Zn", 0.7596, 0.0727, 0.4455], ["Zn", 0.6996, 0.2475, 0.8261], ["Zn", 0.883, 0.8623, 0.3277], ["Zn", 0.5648, 0.1485, 0.4912], ["O", 0.3771, 0.0509, 0.5286], ["Zn", 0.8893, 0.7449, 0.691], ["O", 0.9514, 0.1652, 0.5649], ["Zn", 0.8967, 0.8438, 0.8047], ["O", 0.6313, 0.4612, 0.7187], ["Zn", 0.1866, 0.6207, 0.4404], ["Zn", 0.477, 0.9671, 0.2378], ["O", 0.7709, 0.4166, 0.2161], ["Zn", 0.9591, 0.201, 0.325], ["Zn", 0.4095, 0.0143, 0.806], ["Zn", 0.444, 0.3329, 0.839], ["O", 0.7225, 0.8489, 0.5501], ["Zn", 0.5154, 0.7958, 0.4265], ["Zn", 0.4017, 0.2419, 0.4324], ["O", 0.5207, 0.5549, 0.5236], ["O", 0.0869, 0.4607, 0.4968], ["Zn", 0.292, 0.7187, 0.8738], ["Zn", 0.9201, 0.8348, 0.2354], ["Zn", 0.871, 0.0901, 0.8306], ["N", 0.3775, 0.5378, 0.2965], ["N", 0.8453, 0.6229, 0.5008], ["O", 0.9574, 0.4964, 0.6737], ["O", 0.3166, 0.2264, 0.8934], ["O", 0.7629, 0.8771, 0.8469], ["O", 0.5157, 0.2164, 0.806], ["O", 0.8222, 0.3827, 0.5737], ["O", 0.1793, 0.4448, 0.6056], ["O", 0.1749, 0.7855, 0.4636], ["Zn", 0.2885, 0.8113, 0.6124], ["Zn", 0.0708, 0.1365, 0.4081], ["O", 0.8491, 0.3637, 0.7752], ["O", 0.6953, 0.0697, 0.8027], ["Zn", 0.3756, 0.1302, 0.5965], ["Zn", 0.5967, 0.492, 0.6474], ["O", 0.2093, 0.0793, 0.4334], ["Zn", 0.6004, 0.9363, 0.5476], ["N", 0.9364, 0.7685, 0.3842], ["O", 0.9045, 0.0219, 0.4568], ["O", 0.2329, 0.2492, 0.2078], ["O", 0.6562, 0.7402, 0.4423], ["N", 0.2935, 0.8982, 0.8593], ["Zn", 0.5115, 0.3699, 0.3441], ["O", 0.9808, 0.2143, 0.8824], ["Zn", 0.8621, 0.6099, 0.337], ["O", 0.26, 0.347, 0.8132], ["O", 0.4226, 0.4136, 0.3972], ["N", 0.0975, 0.5659, 0.8744], ["Zn", 0.6201, 0.5903, 0.7682], ["Zn", 0.3689, 0.7607, 0.7418], ["Zn", 0.5372, 0.0072, 0.6741], ["Zn", 0.1059, 0.7959, 0.8386], ["Zn", 0.172, 0.5688, 0.5558], ["Zn", 0.7204, 0.5495, 0.2492], ["Zn", 0.3559, 0.3775, 0.2609], ["N", 0.5393, 0.6372, 0.6391], ["Zn", 0.4316, 0.0912, 0.3311], ["O", 0.2316, 0.4081, 0.7028], ["Zn", 0.8311, 0.0861, 0.6264], ["Zn", 0.1554, 0.2707, 0.5767], ["Zn", 0.4774, 0.656, 0.5704], ["Zn", 0.3461, 0.8678, 0.5024], ["Zn", 0.8911, 0.616, 0.4332], ["Zn", 0.7199, 0.6938, 0.509], ["O", 0.6905, 0.4451, 0.3142], ["O", 0.1059, 0.9149, 0.224], ["O", 0.6463, 0.2232, 0.6922], ["Zn", 0.7687, 0.526, 0.8539], ["N", 0.0042, 0.0582, 0.3377], ["Zn", 0.1467, 0.8837, 0.4024], ["Zn", 0.9219, 0.5633, 0.6077], ["Zn", 0.9167, 0.9962, 0.5286], ["O", 0.0551, 0.952, 0.8676], ["O", 0.1439, 0.5508, 0.2013], ["Zn", 0.7185, 0.2778, 0.3998], ["Zn", 0.0706, 0.9552, 0.6205], ["O", 0.2642, 0.2823, 0.5166], ["O", 0.1072, 0.695, 0.578], ["Zn", 0.2772, 0.4695, 0.3622], ["Zn", 0.1634, 0.2488, 0.8756], ["O", 0.5522, 0.9546, 0.476], ["O", 0.2999, 0.7095, 0.6701], ["Zn", 0.2681, 0.0391, 0.8899], ["N", 0.7573, 0.7364, 0.2729], ["Zn", 0.6508, 0.006, 0.3262], ["Zn", 0.5872, 0.2716, 0.2066], ["Zn", 0.7662, 0.1659, 0.7346], ["N", 0.7803, 0.3713, 0.8838], ["O", 0.4361, 0.0919, 0.1992], ["Zn", 0.957, 0.3718, 0.8934], ["O", 0.8023, 0.6347, 0.6309], ["Zn", 0.7552, 0.4213, 0.5075], ["O", 0.4055, 0.9484, 0.74], ["Zn", 0.1526, 0.8138, 0.2768], ["Zn", 0.4972, 0.549, 0.4491], ["O", 0.6531, 0.0674, 0.6015], ["Zn", 0.2542, 0.2548, 0.6803], ["O", 0.8945, 0.4687, 0.3931], ["Zn", 0.2936, 0.5026, 0.7695], ["Zn", 0.9648, 0.3518, 0.4316], ["O", 0.9267, 0.6786, 0.8148], ["O", 0.3587, 0.6174, 0.4535], ["Zn", 0.2194, 0.3914, 0.4691], ["O", 0.784, 0.7736, 0.7405], ["Zn", 0.4667, 0.3663, 0.5413], ["Zn", 0.117, 0.6658, 0.6995], ["N", 0.7768, 0.2543, 0.473], ["O", 0.6146, 0.8982, 0.2561], ["N", 0.94, 0.3391, 0.2906], ["Zn", 0.5881, 0.7517, 0.7022], ["Zn", 0.2156, 0.0777, 0.5061], ["O", 0.3196, 0.7936, 0.2604], ["O", 0.8957, 0.9379, 0.6461], ["O", 0.0868, 0.8265, 0.6792], ["O", 0.1746, 0.6113, 0.7629], ["O", 0.2036, 0.6202, 0.3679], ["Zn", 0.7911, 0.4272, 0.716], ["Zn", 0.333, 0.8014, 0.3387], ["N", 0.1176, 0.3328, 0.4045], ["N", 0.5992, 0.5235, 0.8377], ["Zn", 0.1791, 0.0695, 0.3233], ["Zn", 0.0127, 0.5206, 0.8048], ["Zn", 0.502, 0.256, 0.7332], ["O", 0.0561, 0.9382, 0.5459], ["Zn", 0.0341, 0.4989, 0.3344], ["N", 0.2469, 0.9293, 0.3382], ["O", 0.5497, 0.3196, 0.4858], ["O", 0.3878, 0.7672, 0.557], ["Zn", 0.5638, 0.7093, 0.293], ["Zn", 0.3387, 0.5586, 0.6541], ["Zn", 0.0532, 0.3837, 0.6708], ["O", 0.3588, 0.2202, 0.2975], ["O", 0.5284, 0.4246, 0.2171], ["Zn", 0.2646, 0.9823, 0.7042], ["O", 0.9733, 0.0459, 0.7784], ["O", 0.3712, 0.9941, 0.6409], ["O", 0.5865, 0.1197, 0.2887], ["O", 0.4783, 0.7598, 0.8763], ["O", 0.5275, 0.2164, 0.3864], ["O", 0.7746, 0.134, 0.3751], ["Zn", 0.2805, 0.6009, 0.2551], ["O", 0.5323, 0.3243, 0.6042], ["H", 0.1348, 0.221, 0.2112], ["H", 0.5127, 0.4566, 0.1854], ["H", 0.1656, 0.6429, 0.1896], ["H", 0.6963, 0.9183, 0.2364], ["H", 0.7081, 0.3301, 0.9118], ["H", 0.0469, 0.6065, 0.8948], ["H", 0.7471, 0.8592, 0.8823], ["H", 0.9918, 0.9257, 0.8958]]}, "definitions": "The barrier for holes is the channel's valence edge less the insulator's, and that for electrons is the insulator's conduction edge less the channel's. By our own rule, the glass's valence edge passes over one filled level for every 20 anions, which in oxides usually puts it 0.2 to 0.7 eV under the highest, and with nitrogen can put it further. Its conduction edge passes over up to as many empty levels that are spread over fewer than ten atoms.", "run_times": ["r²SCAN and HSE06 on the channel in our DFT code, 2 runs (3 to 12 atoms): 22 to 28 s each on 16 vCPUs (AMD EPYC, Intel Xeon).", "melt, quench and vibrations of the glass with PET-MAD, 6 runs (147 atoms): 2,649 to 4,424 s each on 4 vCPUs (AMD EPYC).", "r²SCAN relaxation of the glass in our DFT code, with no result: 371 s on 16 vCPUs (AMD EPYC).", "r²SCAN relaxation of the glass in our DFT code, 5 runs (147 atoms): 238 to 810 s each on 16 vCPUs (AMD EPYC, Intel Xeon).", "levels of the glass in our DFT code, once with HSE06 and twice with dielectric-dependent PBE0, 5 runs (147 atoms): 733 to 990 s each on 16 vCPUs (AMD EPYC).", "melt and quench of the film with PET-MAD, 16 runs (172 atoms): 2,183 to 4,288 s each on 4 vCPUs (AMD EPYC).", "relaxation of the sheet on the film with PET-MAD and D3, 16 runs (208 atoms): 386 to 976 s each on 4 vCPUs (AMD EPYC, Intel Xeon).", "r²SCAN+rVV10 relaxation of the stack in our DFT code, 16 runs (208 atoms): 102 to 219 s each on 16 vCPUs (AMD EPYC, Intel Xeon)."]}